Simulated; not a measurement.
{"formula": "NiUO4", "space_group": "Imma", "property": "magnetic ordering temperature, exchange couplings and magnons", "method": {"name": "r²SCAN+U (U = 2.4 eV on Ni and 1 eV on uranium) fit to collinear orders' energies, with a classical Monte Carlo", "program": "The DFT code and UppASD 6.0.2", "known_error": "On oxides and fluorides with a U it was mostly too low, and came within a quarter of the measured ordering temperature for 7 of 9 in our first test but only 1 of 11 in a second, where it gave 0.1 to 2 times the measured one, and it was far too high for a ferromagnetic iodide."}, "notes": ["The couplings are from the energies of collinear orders, with the relaxed crystal held. 17 runs were made, in cells of up to 24 atoms. The k-meshes have 32 to 64 points.", "The magnons are from linear spin-wave theory without anisotropy.", "The Curie–Weiss temperature is much rougher than an ordering temperature, and can have the wrong sign where couplings compete.", "A coupling's neighbours are the number of such pairs that an atom of its first site has, on average.", "With the same couplings, quantum spins S would have mean-field and Curie–Weiss temperatures (S + 1)/S times as large as these classical ones.", "With a U the couplings and magnons may still be too strong. Classical spins order too low, which can hide that in the temperature.", "The values leave out spin–orbit coupling.", "The remaining notes are on the crystal's structure and ground state.", "In our tests on oxides of divalent Mn or Ni, the gap in r²SCAN with a U was mostly too narrow, by up to 1.8 eV.", "With spin–orbit coupling a gap in r²SCAN+U is usually too narrow, so it needn't be nearer the real one than the gap without.", "r²SCAN+U can choose the wrong magnetic order, or give one to a crystal that really has none."], "values": {"neel_temperature_K": 14, "mean_field_temperature_K": 19, "curie_weiss_temperature_K": -4.7, "model_keeps_the_order": true, "magnon_bandwidth_meV": 6.5, "fastest_magnon_speed_km_per_s": 2.5, "slowest_magnon_speed_km_per_s": 1.3, "mean_spins_with_what_they_induce_μB": {"Ni": 2.0}, "chief_couplings": [{"pair": "Ni–Ni", "distance_Å": 3.45, "neighbours": 2, "spins": "opposed", "J_meV": -0.45}, {"pair": "Ni–Ni", "distance_Å": 4.59, "neighbours": 4, "spins": "half opposed", "J_meV": 0.04}, {"pair": "Ni–Ni", "distance_Å": 5.74, "neighbours": 4, "spins": "half opposed", "J_meV": 0.1}, {"pair": "Ni–Ni", "distance_Å": 5.74, "neighbours": 4, "spins": "half opposed", "J_meV": 0.04}, {"pair": "Ni–Ni", "distance_Å": 6.49, "neighbours": 2, "spins": "opposed", "J_meV": -1.08}, {"pair": "Ni–Ni", "distance_Å": 6.49, "neighbours": 2, "spins": "opposed", "J_meV": -0.17}, {"pair": "Ni–Ni", "distance_Å": 6.9, "neighbours": 2, "spins": "parallel", "J_meV": -0.03}, {"pair": "Ni–Ni", "distance_Å": 7.35, "neighbours": 4, "spins": "parallel", "J_meV": 0.37}]}, "structure": {"cell": {"a": 6.489, "b": 6.899, "c": 6.498}, "sites": [["Ni", "4a", 0, 0, 0], ["U", "4e", 0, 0.25, 0.4663], ["O", "8h", 0, 0.0245, 0.6951], ["O", "8i", 0.1975, 0.25, 0.0308]], "relaxed_in": "r²SCAN+U (U = 2.4 eV on Ni and 1 eV on uranium)", "starting_structure": "a calculated one from the Open Quantum Materials Database"}, "ground_state": {"method": "r²SCAN+U", "program": "dft", "energy_above_hull_meV_per_atom": 10, "magnetic_order": "antiferromagnetic"}, "notes_on_the_results": {"notes": ["They are fitted to E = −Σ J e·e over pairs of unit vectors, so a positive J favours parallel spins. There are 8 couplings, out to 7.3 Å, which take in those of longer bonds. The fit misses the energies by 0.00 meV per spin, where those energies span 4.2 meV per spin.", "All of one atom's couplings add up to: Ni +4.82 meV. In such a sum each counts as positive where it favours this order. In the model, parallel spins lie 3.0 meV per spin above this order, with the structure held.", "In the model this order is stable against every small turn, so no spiral, canting or other order lies lower."]}, "run_times": {"this_property": ["r²SCAN+U single point, 15 runs (spin-polarised): from 35 s (12 atoms, 4×4×4 k-mesh) to 2.0 min (24 atoms, 32 k-points) on 4 vCPUs (AMD EPYC), summing to 20 min.", "r²SCAN+U single point, 2 runs (24 atoms, 32 k-points, spin-polarised): 40 to 42 s each on 16 vCPUs (AMD EPYC).", "UppASD, classical Heisenberg Monte Carlo temperature scan with the model's ground state and spin waves (4 spins and 48 couplings per cell, supercells of some thousands of spins): 15 s on 16 vCPUs (Intel Xeon).", "Together these used 1.7 vCPU-hours."]}}